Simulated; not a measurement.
{"formula": "ZnMnIn2O6", "space_group": "R3", "property": "spontaneous polarisation and its reversal", "method": {"name": "r²SCAN+U (U = 1.7 eV on Mn), by the Berry phase along a path from a relaxed non-polar structure, at 0 K", "program": "The DFT code, with our own scripts for that structure, the path, the branch and the barrier", "known_error": "In our tests on 22 ferroelectric phases, the polarisation at 0 K was typically 28% from the one measured at finite temperature and usually too high, by half or more in all five with barriers under 5 meV per atom. At worst it was 6.6 times the measured one in SrBi₂Ta₂O₉ and 3.5 times in Sn₂P₂S₆, or 1.9 and 2.3 times other published values, which we took up only after seeing those misses. No measurement tests the barrier or the field."}, "notes": ["The polarisation is the change from the reference, a non-polar structure halfway to the reversed crystal, on the one branch that the Berry phase follows over 10 points of a path from there to the crystal, which are interpolated and not relaxed. It is the charge that this route carries, and one that moves other atoms, or turns whole molecules, can give another size or the opposite sign.", "The reference was relaxed with its symmetry held, and is given with its own axes, origin and order of sites.", "The shifts of the crystal's sites run from the reference to the crystal, and are measured from the mean of the O atoms.", "The ideal field comes from the path's steepest slope of the energy against the polarisation, with the whole crystal turning over at once. Real crystals switch at far lower fields, by moving the walls between domains, if they don't break down first.", "The search went on to far references, which take a large shear, or a shift of over 1.2 Å for some atom or 0.56 Å as a root mean square.", "Of three far references that were found, DFT was given only the two that a learned potential, PET-OMat, chose after relaxing each itself. No value here is the potential's.", "References were sought only in the crystal's primitive cell. An antipolar order that needs a larger cell wasn't tried, and could lie far lower, even below the crystal.", "The remaining notes are on the crystal's structure and ground state.", "In our tests on oxides, the gap in r²SCAN with a U missed measured ones by 0.5 eV on average, and was about as often too wide as too narrow.", "r²SCAN+U can choose the wrong magnetic order, or give one to a crystal that really has none."], "caution": "Some of these results are doubtful; see the notes after them.", "values": {"spontaneous_polarisation_μC_per_cm2": 85.5, "switching_barrier_upper_bound_meV_per_atom": 82.4, "polar_well_depth_upper_bound_meV_per_atom": 54.9, "ideal_switching_field_upper_bound_MV_per_cm": 49.5, "its_components_along_the_axes_μC_per_cm2": {"c": 85.5}, "quanta_between_branches_μC_per_cm2": {"c": 200}, "shifts_along_the_polarisation_Å": {"Zn": 0.36, "Mn": 0.13, "In1": 0.28, "In2": 1.17, "O1": -0.07, "O2": 0.07}, "reference_band_gap_eV": 2.28, "reference_energy_above_the_crystal_meV_per_atom": 54.9, "reference_structure": {"space_group": "R-3", "cell": {"a": 5.347, "c": 13.341}, "sites": [["Zn", "3a", 0, 0, 0], ["Mn", "3b", 0, 0, 0.5], ["In", "6c", 0, 0, 0.2785], ["O", "18f", 0.0307, 0.3992, 0.252]]}}, "structure": {"cell": {"a": 5.267, "c": 13.866}, "sites": [["Zn", "3a", 0, 0, 0], ["Mn", "3a", 0, 0, 0.4836], ["In", "3a", 0, 0, 0.2723], ["In", "3a", 0, 0, 0.7801], ["O", "9b", 0.0036, 0.6225, 0.2207], ["O", "9b", 0.0599, 0.3712, 0.0605]], "relaxed_in": "r²SCAN+U (U = 1.7 eV on Mn)", "starting_structure": "a calculated one from the Alexandria database"}, "ground_state": {"method": "r²SCAN+U", "program": "dft", "energy_above_hull_meV_per_atom": 50, "magnetic_order": "ferromagnetic"}, "notes_on_the_results": {"notes": ["The path has a hump, 52% of the way from the crystal to the reference. It may be far smaller or absent on a better path, and another route could be easier. Without the hump, the barrier would be the reference's own height.", "The path has a gap at every point that was calculated.", "Another reference, in space group R32, lies 249 meV per atom above the crystal. Its unrelaxed path's barrier is 249 meV per atom. By that route the polarisation would be 115 μC/cm² along −c, since other atoms end in other places, and so more or less charge is carried across the crystal.", "A far one, in space group C2/m, lies 284 meV per atom above the crystal. It gives no polarisation, since it came out with no gap, or one under 0.15 eV, which in a magnet may be a failing of the calculation.", "A far one, in space group P-1, lies 388 meV per atom above the crystal. It gives no polarisation, since its moments aren't the crystal's."]}, "run_times": {"this_property": ["r²SCAN+U relaxation, 7 runs (10 atoms, spin-polarised): from 8 s (98 k-points, 8 steps) to 57 s (880 k-points, 3 steps) on 16 vCPUs (AMD EPYC), summing to 3.2 min.", "r²SCAN+U relaxation (10 atoms, 108 k-points, spin-polarised, 8 steps): 29 s on 4 vCPUs (AMD EPYC).", "r²SCAN+U single point, 2 runs (10 atoms, 7×7×7 k-mesh, spin-polarised): 18 to 24 s each on 4 vCPUs (AMD EPYC).", "r²SCAN+U single point (10 atoms, 324 k-points, spin-polarised): 16 s on 16 vCPUs (AMD EPYC).", "r²SCAN+U single point with band energies, 8 runs (10 atoms, spin-polarised): from 7 s (7×7×7 k-mesh, bands at 39 k-points) to 31 s (324 k-points, bands at 538 k-points) on 16 vCPUs (AMD EPYC), summing to 2.1 min.", "r²SCAN+U single point with band energies (10 atoms, 7×7×7 k-mesh, bands at 19 k-points, spin-polarised): 22 s on 4 vCPUs (AMD EPYC).", "r²SCAN+U single point with Berry-phase polarisation, 16 runs (10 atoms, 7×7×7 k-mesh, spin-polarised): 20 to 33 s each on 4 vCPUs (AMD EPYC), summing to 7.0 min.", "r²SCAN+U single point with Berry-phase polarisation, 6 runs (10 atoms, 7×7×7 k-mesh, spin-polarised): 10 to 14 s each on 16 vCPUs (AMD EPYC), summing to 76 s.", "The learned potential PET-OMat, screening of polarisation-switching paths (10 atoms, 3 paths): 20 s on 4 vCPUs (AMD EPYC).", "Together these used 2.4 vCPU-hours."]}}